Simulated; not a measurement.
{"series": "Core levels after adsorption of ammonia and the methylamines on bare CoSi₂(111), ending in a Si–Co–Si trilayer", "what_changes": "the number of methyl groups", "about": "These values are gathered from the members' own records, and the series may have further members that aren't given here. A pair of members is compared in the methods that have both. The methods disagree on it if two put it in opposite orders, each by more than any stated margin, and it's otherwise too close to tell if one is within that margin. Signs are counted likewise. A percentage is null where the mean size is within the margin. Agreement between methods doesn't show that they're right.", "quantities": [{"quantity": "N 1s binding energy from the Fermi level, in eV", "methods_and_checks": ["Plane-wave PAW DFT in VASP 6.6.1, as the difference of total energies with and without a core hole, corrected on a surface for the hole's periodic images. Each functional takes the same structure, which r²SCAN+rVV10 in our DFT code relaxed, mostly from a learned potential's proposal. Each element's binding energies are tied to one measured line, so the functionals' agreement on their size shows little, and it's their changes between members that test them. The runs have a frozen core, and on our test molecules r²SCAN's 2p shifts of Al, Si, P and S were on average 6 to 7% larger than all-electron PySCF's, by up to 0.6 eV, and some metals' were off by as large a share or more. A small shift whose initial- and final-state parts nearly cancel can be off by a larger one. A member with unlike atoms of an element gives the sort that its note names. Unless the quantity names an element, that atom can be of another element from one member to the next, as the one that binds comes first. Outside metals each face has its own zero, its vacuum level, so a change of binding energy between faces includes that of their potentials, and spectra wouldn't show it as it stands. Members can differ in their site and coverage, and their own records have the known errors."], "members": [{"member": "NH3", "note": "1s of N in NH3, bonded to 3 H, and to Si of the surface; its sort is unchecked against measurements", "r²SCAN": 401.28, "RPBE": 401.21, "PBEsol": 401.17}, {"member": "MeNH2", "note": "1s of N in MeNH2, bonded to 2 H and C, and to Si of the surface; its sort is unchecked against measurements", "r²SCAN": 400.94, "RPBE": 400.93, "PBEsol": 400.91}, {"member": "HNMe2", "note": "1s of N in HNMe2, bonded to H and 2 C, and to Si of the surface; its sort is unchecked against measurements", "r²SCAN": 400.74, "RPBE": 400.77, "PBEsol": 400.82}, {"member": "NMe3", "note": "1s of N in NMe3, bonded to 3 C, and to Si of the surface; its sort is unchecked against measurements", "r²SCAN": 400.59, "RPBE": 400.64, "PBEsol": 400.75}], "agreement": {"margin": 0.1, "all methods": {"on_each_member's_sign": {"agree": 4, "disagree": 0}, "on_each_pair's_order": {"agree": 4, "disagree": 0, "too_close_to_tell": 2}}, "RPBE against r²SCAN": {"on_each_member's_sign": {"agree": 4, "disagree": 0}, "on_each_pair's_order": {"agree": 6, "disagree": 0}, "mean_difference": 0.0, "mean_absolute_difference_as_percent_of_the_mean_size": 0.0, "mean_absolute_difference_in_changes_between_members_as_percent_of_their_mean_size": 17.6}, "PBEsol against r²SCAN": {"on_each_member's_sign": {"agree": 4, "disagree": 0}, "on_each_pair's_order": {"agree": 4, "disagree": 0, "too_close_to_tell": 2}, "mean_difference": 0.025, "mean_absolute_difference_as_percent_of_the_mean_size": 0.0, "mean_absolute_difference_in_changes_between_members_as_percent_of_their_mean_size": 40.5}}}, {"quantity": "shift of the named atom's line from the free molecule's, in eV", "methods_and_checks": ["Plane-wave PAW DFT in VASP 6.6.1, as the difference of total energies with and without a core hole, corrected on a surface for the hole's periodic images. Each functional takes the same structure, which r²SCAN+rVV10 in our DFT code relaxed, mostly from a learned potential's proposal. Each element's binding energies are tied to one measured line, so the functionals' agreement on their size shows little, and it's their changes between members that test them. The runs have a frozen core, and on our test molecules r²SCAN's 2p shifts of Al, Si, P and S were on average 6 to 7% larger than all-electron PySCF's, by up to 0.6 eV, and some metals' were off by as large a share or more. A small shift whose initial- and final-state parts nearly cancel can be off by a larger one. A member with unlike atoms of an element gives the sort that its note names. Unless the quantity names an element, that atom can be of another element from one member to the next, as the one that binds comes first. Outside metals each face has its own zero, its vacuum level, so a change of binding energy between faces includes that of their potentials, and spectra wouldn't show it as it stands. Members can differ in their site and coverage, and their own records have the known errors."], "members": [{"member": "NH3", "note": "1s of N in NH3, bonded to 3 H, and to Si of the surface; counted from free NH3's N bonded to 3 H; its sort is unchecked against measurements", "r²SCAN": 1.05, "RPBE": 0.75, "PBEsol": 0.85}, {"member": "MeNH2", "note": "1s of N in MeNH2, bonded to 2 H and C, and to Si of the surface; counted from free MeNH2's N bonded to 2 H and C; its sort is unchecked against measurements", "r²SCAN": 1.13, "RPBE": 0.91, "PBEsol": 0.97}, {"member": "HNMe2", "note": "1s of N in HNMe2, bonded to H and 2 C, and to Si of the surface; counted from free HNMe2's N bonded to H and 2 C; its sort is unchecked against measurements", "r²SCAN": 1.17, "RPBE": 0.98, "PBEsol": 1.05}, {"member": "NMe3", "note": "1s of N in NMe3, bonded to 3 C, and to Si of the surface; counted from free NMe3's N bonded to 3 C; its sort is unchecked against measurements", "r²SCAN": 1.14, "RPBE": 0.96, "PBEsol": 1.03}], "agreement": {"margin": 0.1, "all methods": {"on_each_member's_sign": {"agree": 4, "disagree": 0}, "on_each_pair's_order": {"agree": 1, "disagree": 0, "too_close_to_tell": 5}}, "RPBE against r²SCAN": {"on_each_member's_sign": {"agree": 4, "disagree": 0}, "on_each_pair's_order": {"agree": 1, "disagree": 0, "too_close_to_tell": 5}, "mean_difference": -0.222, "mean_absolute_difference_as_percent_of_the_mean_size": 19.8, "mean_absolute_difference_in_changes_between_members_as_percent_of_their_mean_size": null}, "PBEsol against r²SCAN": {"on_each_member's_sign": {"agree": 4, "disagree": 0}, "on_each_pair's_order": {"agree": 1, "disagree": 0, "too_close_to_tell": 5}, "mean_difference": -0.147, "mean_absolute_difference_as_percent_of_the_mean_size": 13.1, "mean_absolute_difference_in_changes_between_members_as_percent_of_their_mean_size": null}}}, {"quantity": "shift from the substrate's own line, of a surface atom that the species has changed, in eV", "methods_and_checks": ["Plane-wave PAW DFT in VASP 6.6.1, as the difference of total energies with and without a core hole, corrected on a surface for the hole's periodic images. Each functional takes the same structure, which r²SCAN+rVV10 in our DFT code relaxed, mostly from a learned potential's proposal. Each element's binding energies are tied to one measured line, so the functionals' agreement on their size shows little, and it's their changes between members that test them. The runs have a frozen core, and on our test molecules r²SCAN's 2p shifts of Al, Si, P and S were on average 6 to 7% larger than all-electron PySCF's, by up to 0.6 eV, and some metals' were off by as large a share or more. A small shift whose initial- and final-state parts nearly cancel can be off by a larger one. A member with unlike atoms of an element gives the sort that its note names. Unless the quantity names an element, that atom can be of another element from one member to the next, as the one that binds comes first. Outside metals each face has its own zero, its vacuum level, so a change of binding energy between faces includes that of their potentials, and spectra wouldn't show it as it stands. Members can differ in their site and coverage, and their own records have the known errors."], "members": [{"member": "NH3", "note": "2p3/2 of surface Si bonded to 3 Co and 3 Si, and to N of the species; its sort is unchecked against measurements", "r²SCAN": 0.19, "RPBE": 0.15, "PBEsol": 0.16}, {"member": "MeNH2", "note": "2p3/2 of surface Si bonded to 3 Co and 3 Si, and to N of the species; its sort is unchecked against measurements", "r²SCAN": 0.11, "RPBE": 0.09, "PBEsol": 0.08}, {"member": "HNMe2", "note": "2p3/2 of surface Si bonded to 3 Co and 3 Si, and to N of the species; its sort is unchecked against measurements", "r²SCAN": 0.05, "RPBE": 0.03, "PBEsol": 0.04}, {"member": "NMe3", "note": "2p3/2 of surface Si bonded to 3 Co, and to N of the species; its sort is unchecked against measurements", "r²SCAN": -0.03, "RPBE": -0.03, "PBEsol": -0.02}], "agreement": {"margin": 0.1, "all methods": {"on_each_member's_sign": {"agree": 1, "disagree": 0, "too_close_to_tell": 3}, "on_each_pair's_order": {"agree": 2, "disagree": 0, "too_close_to_tell": 4}}, "RPBE against r²SCAN": {"on_each_member's_sign": {"agree": 1, "disagree": 0, "too_close_to_tell": 3}, "on_each_pair's_order": {"agree": 3, "disagree": 0, "too_close_to_tell": 3}, "mean_difference": -0.02, "mean_absolute_difference_as_percent_of_the_mean_size": null, "mean_absolute_difference_in_changes_between_members_as_percent_of_their_mean_size": 16.7}, "PBEsol against r²SCAN": {"on_each_member's_sign": {"agree": 1, "disagree": 0, "too_close_to_tell": 3}, "on_each_pair's_order": {"agree": 2, "disagree": 0, "too_close_to_tell": 4}, "mean_difference": -0.015, "mean_absolute_difference_as_percent_of_the_mean_size": null, "mean_absolute_difference_in_changes_between_members_as_percent_of_their_mean_size": 19.4}}}, {"quantity": "C 1s binding energy from the Fermi level, in eV", "methods_and_checks": ["Plane-wave PAW DFT in VASP 6.6.1, as the difference of total energies with and without a core hole, corrected on a surface for the hole's periodic images. Each functional takes the same structure, which r²SCAN+rVV10 in our DFT code relaxed, mostly from a learned potential's proposal. Each element's binding energies are tied to one measured line, so the functionals' agreement on their size shows little, and it's their changes between members that test them. The runs have a frozen core, and on our test molecules r²SCAN's 2p shifts of Al, Si, P and S were on average 6 to 7% larger than all-electron PySCF's, by up to 0.6 eV, and some metals' were off by as large a share or more. A small shift whose initial- and final-state parts nearly cancel can be off by a larger one. A member with unlike atoms of an element gives the sort that its note names. Unless the quantity names an element, that atom can be of another element from one member to the next, as the one that binds comes first. Outside metals each face has its own zero, its vacuum level, so a change of binding energy between faces includes that of their potentials, and spectra wouldn't show it as it stands. Members can differ in their site and coverage, and their own records have the known errors."], "members": [{"member": "MeNH2", "note": "1s of C in MeNH2, bonded to 3 H and N; its sort is unchecked against measurements", "r²SCAN": 286.24, "RPBE": 286.23, "PBEsol": 286.16}, {"member": "HNMe2", "note": "1s of C in HNMe2, bonded to 3 H and N; its sort is unchecked against measurements", "r²SCAN": 285.98, "RPBE": 286.0, "PBEsol": 285.95}, {"member": "NMe3", "note": "1s of C in NMe3, bonded to 3 H and N; its sort is unchecked against measurements", "r²SCAN": 285.79, "RPBE": 285.82, "PBEsol": 285.78}], "agreement": {"margin": 0.1, "all methods": {"on_each_member's_sign": {"agree": 3, "disagree": 0}, "on_each_pair's_order": {"agree": 3, "disagree": 0}}, "RPBE against r²SCAN": {"on_each_member's_sign": {"agree": 3, "disagree": 0}, "on_each_pair's_order": {"agree": 3, "disagree": 0}, "mean_difference": 0.0133, "mean_absolute_difference_as_percent_of_the_mean_size": 0.0, "mean_absolute_difference_in_changes_between_members_as_percent_of_their_mean_size": 8.9}, "PBEsol against r²SCAN": {"on_each_member's_sign": {"agree": 3, "disagree": 0}, "on_each_pair's_order": {"agree": 3, "disagree": 0}, "mean_difference": -0.04, "mean_absolute_difference_as_percent_of_the_mean_size": 0.0, "mean_absolute_difference_in_changes_between_members_as_percent_of_their_mean_size": 15.6}}}]}